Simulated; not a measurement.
{"formula": "Ag2IrO4", "space_group": "C2/m", "property": "magnetic moments under pressure", "method": {"name": "r²SCAN, from cells of slightly less and more volume with the shape and atoms relaxed, at 0 K", "program": "dft", "known_error": "In our tests of r²SCAN on three strongly magnetic metals, the net moment's fall with pressure was within 12% of the measured one in two of them, but three times too small in YFe₂, and in 29 crystals whose d ln m/d ln V was 1 or more, another meta-GGA found no magnetic order in half, and typically differed by a factor of two in the rest."}, "notes": ["The values leave out spin–orbit coupling.", "The remaining notes are on the crystal's structure and ground state.", "Without a U, r²SCAN can turn an insulating oxide or halide with moments into a metal.", "The magnetic orders were compared without spin–orbit coupling, which is strong on Ir, and can change which is lowest.", "r²SCAN can give a metal moments that are too large, or that the real one lacks, and can choose the wrong order."], "caution": "The crystal's structure or ground state is in some doubt; see the notes after the results.", "structure": {"cell": {"a": 12.238, "b": 3.099, "c": 5.064, "beta": 111.99}, "sites": [["Ag", "4i", 0.3052, 0, 0.3399], ["Ir", "2a", 0, 0, 0], ["O", "4i", 0.1463, 0, 0.9676], ["O", "4i", 0.4504, 0, 0.7359]], "relaxed_in": "r²SCAN", "starting_structure": "a calculated one from the Alexandria database"}, "values": {"log_moment_slope_with_log_volume": 1.42, "hydrostatic_bulk_modulus_GPa": 105}, "ground_state": {"method": "r²SCAN", "program": "dft", "energy_above_hull_meV_per_atom": 2, "magnetic_order": "ferromagnetic", "kind_of_order_is_decided_in_this_method": false}, "notes_on_the_results": {"notes": ["With 2% less and more volume (steps of 0.02 in ln V), and the shape and atoms relaxed, in the same magnetic order, the pressure changes by +2.25 and −1.95 GPa, which is a bulk modulus of 105 GPa. Each 1% of volume changes a by 0.33%, b by 0.21% and c by 0.67%, and the angles too.", "The integral of the spin density's size, which is 0.13 μB per atom, changes by −3.36% when squeezed and by +2.33% when stretched, so d ln m/d ln V is 1.42. The net moment changes by −0.032 and +0.025 μB per formula unit.", "The remaining notes are on the crystal's structure and ground state.", "The magnetic order is undecided, since the lowest states are too close to rank with confidence.", "Spin–orbit coupling takes the ground state's largest spin moment from 0.33 to 0.20 μB."]}, "run_times": {"this_property": ["r²SCAN relaxation in a fixed cell, 9 runs (7 atoms, 1,080 k-points, spin-polarised): from 24 s (3 steps) to 37 s (5 steps) on 16 vCPUs (AMD EPYC), summing to 4.6 min."]}}